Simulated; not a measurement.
{"formula": "Sr2Ni4SnSb3", "space_group": "P-4m2", "property": "relaxed structure and formation energy", "method": {"name": "r²SCAN", "program": "dft", "known_error": "On compounds other than oxides and halides in our tests, it missed measured formation enthalpies by 0.06 eV per atom and volumes by 1.6% on average. Its competing phases and elements may have used any of our builds. Put on one zero, their energies agreed within 0.13 meV per atom in nine of ten, but about one magnetic run in fifty ended in another state."}, "notes": ["A learned potential took the relaxation's first steps, and DFT finished it. No distortion of lower symmetry was looked for, except any that an order of spins or orbitals brings, so the crystal may be unstable against one.", "The values with spin–orbit coupling rest on a further run, with no atom moved. All the others leave it out.", "The hull is built from a list of measured and predicted phases of these elements, in the same method. Most of those were relaxed by a learned potential and then loosely by DFT, which in a few left the potential's cell as it was.", "In our tests the cohesive energies of 22 transition metals missed by 0.4 eV per atom on average, and a compound carries its elements' errors in proportion.", "The states at the Fermi level are averaged over about 0.1 eV.", "A label such as Ni1 counts that element's sites, in the structure's order.", "Our list of phases has no other structure of this formula, so none was compared.", "r²SCAN puts grey tin, the reference for Sn, about 0.1 eV per atom too far below white tin, the metal (against the real difference in Mehl et al., arXiv:2010.07168). So a metal's formation energy can be about 0.1 eV too high for each Sn atom, as our fit to measured intermetallics also finds, with a wide scatter. That changes its energy above the hull only where elemental Sn is a competing phase."], "structure": {"cell": {"a": 4.464, "c": 10.309}, "sites": [["Sr", "2g", 0, 0.5, 0.2414], ["Ni", "1a", 0, 0, 0], ["Ni", "1b", 0.5, 0.5, 0], ["Ni", "2g", 0, 0.5, 0.6266], ["Sn", "1c", 0.5, 0.5, 0.5], ["Sb", "1d", 0, 0, 0.5], ["Sb", "2g", 0, 0.5, 0.8761]], "relaxed_in": "r²SCAN", "before_relaxation": {"source": "a calculated one from the Alexandria database", "space_group": "P-4m2", "cell": {"a": 4.505, "c": 10.361}, "sites": [["Sr", "2g", 0, 0.5, 0.2406], ["Ni", "1a", 0, 0, 0], ["Ni", "1b", 0.5, 0.5, 0], ["Ni", "2g", 0, 0.5, 0.6278], ["Sn", "1c", 0.5, 0.5, 0.5], ["Sb", "1d", 0, 0, 0.5], ["Sb", "2g", 0, 0.5, 0.876]]}}, "values": {"formation_energy_eV_per_atom": -0.552, "energy_above_hull_meV_per_atom": 23, "cohesive_energy_eV_per_atom": 3.86, "band_gap_eV": 0.0, "states_at_fermi_level_per_eV_per_atom": 0.54, "unenhanced_sommerfeld_coefficient_mJ_per_K2_per_mol_of_atoms": 1.27, "density_g_per_cm3": 7.23, "volume_Å3_per_atom": 20.54, "magnetic_order": "none", "formation_energy_with_spin_orbit_eV_per_atom": -0.55, "band_gap_with_spin_orbit_eV": 0.0, "states_at_fermi_level_with_spin_orbit_per_eV_per_atom": 0.54, "dimensions_of_bonding": 3, "is_polar": false, "nearest_neighbours_Å": {"Ni–Sb": 2.57, "Ni–Sn": 2.59, "Sr–Ni": 3.34}, "neighbours": {"Sr": "8 Ni (4 at 3.34 and 4 at 3.44 Å), 6 Sb (4 at 3.38 and 2 at 3.48 Å) and 2 Sn at 3.48 Å [1 more Sb at 3.77 Å]", "Ni1 and Ni2": "4 Sb at 2.57 Å, 4 Ni at 3.16 Å and 4 Sr at 3.34 Å", "Ni3": "3 Sb (1 at 2.57 and 2 at 2.59 Å), 2 Sn at 2.59 Å and 4 Sr at 3.44 Å", "Sn": "4 Ni at 2.59 Å, 4 Sb at 3.16 Å and 4 Sr at 3.48 Å [distorted cuboctahedron]", "Sb1": "4 Ni at 2.59 Å, 4 Sn at 3.16 Å and 4 Sr at 3.48 Å [distorted cuboctahedron]", "Sb2": "5 Ni at 2.57 Å and 4 Sr at 3.38 Å [1 more Sr at 3.77 Å]"}, "lowest_mixture_of_other_formulas": [{"formula": "Sr5Sb4", "space_group": "Cmce", "share_of_atoms": 0.36, "formation_energy_eV_per_atom": -1.251, "structure_is_by_analogy": true}, {"formula": "NiSb", "space_group": "P6_3/mmc", "share_of_atoms": 0.28, "formation_energy_eV_per_atom": -0.255, "structure_is_from": "the Materials Project"}, {"formula": "Ni3Sn2", "space_group": "Pnma", "share_of_atoms": 0.25, "formation_energy_eV_per_atom": -0.215, "structure_is_from": "the Materials Project"}, {"formula": "Ni", "share_of_atoms": 0.11}], "energy_above_that_mixture_meV_per_atom": 23}, "notes_on_the_results": {"notes": ["The formation energy is relative to fcc Sr (ferromagnetic in r²SCAN, unlike the real metal; the moments lower that metal by about 8 meV per Sr atom), ferromagnetic fcc Ni, grey Sn and rhombohedral Sb.", "No lower state came from starting with parallel or opposed spins."]}, "run_times": {"relaxation_and_ground_state": ["The learned potential PET-OMat, first guess at the structure, which DFT may not use (10 atoms): 8 s on 4 vCPUs (Intel Xeon).", "r²SCAN single point, 12 runs (10 atoms): from 12 s (192 k-points, light settings) to 38 s (192 k-points, spin-polarised, light settings) on 4 vCPUs (AMD EPYC), summing to 4.7 min.", "r²SCAN single point, 2 runs (20 atoms, spin-polarised, light settings): 18 s (98 k-points) and 36 s (128 k-points) on 16 vCPUs (AMD EPYC).", "r²SCAN relaxation (10 atoms, 196 k-points, 4 steps): 11 s on 16 vCPUs (AMD EPYC).", "r²SCAN single point with band energies (10 atoms, 256 k-points, bands at 121 k-points): 18 s on 16 vCPUs (AMD EPYC).", "r²SCAN single point with density of states (10 atoms, 147 k-points, 1,176-point k-mesh for the density of states): 16 s on 16 vCPUs (AMD EPYC).", "r²SCAN+SOC single point with density of states (10 atoms, 147 k-points, 1,176-point k-mesh for the density of states): 50 s on 16 vCPUs (AMD EPYC).", "Together these used 59 vCPU-minutes."]}}